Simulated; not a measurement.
{"formula": "CrSBr", "space_group": "Pmmn", "property": "relaxed structure and formation energy", "method": {"name": "r²SCAN+rVV10", "program": "dft", "known_error": "On layered crystals in our tests, it missed measured formation enthalpies by 0.08 eV per atom and volumes by 1.9% on average. Its competing phases and elements may have used one too. Put on one zero, their energies agreed within 0.13 meV per atom in nine of ten, but about one magnetic run in fifty ended in another state."}, "notes": ["A learned potential took the relaxation's first steps, and DFT finished it. No distortion of lower symmetry was looked for, except any that an order of spins or orbitals brings, so the crystal may be unstable against one.", "The hull is built from a list of measured and predicted phases of these elements, in the same method. Most of those were relaxed by a learned potential and then loosely by DFT, which in a few left the potential's cell as it was.", "In our tests the cohesive energies of 22 transition metals missed by 0.4 eV per atom on average, and a compound carries its elements' errors in proportion.", "Without a U, the gap in r²SCAN+rVV10 of a compound with moments on an open d shell can be several times too narrow.", "r²SCAN+rVV10 can choose the wrong magnetic order, or give one to a crystal that really has none."], "caution": "Some of these results are doubtful; see the notes after them.", "structure": {"origin_choice": 2, "cell": {"a": 3.527, "b": 4.744, "c": 7.961}, "sites": [["Cr", "2a", 0.25, 0.25, 0.1268], ["S", "2b", 0.25, 0.75, 0.0757], ["Br", "2b", 0.25, 0.75, 0.6498]], "relaxed_in": "r²SCAN+rVV10", "before_relaxation": {"source": "a calculated one from the Materials Project", "space_group": "Pmmn", "origin_choice": 2, "cell": {"a": 3.54, "b": 4.755, "c": 8.394}, "sites": [["Cr", "2a", 0.25, 0.25, 0.1213], ["S", "2b", 0.25, 0.75, 0.0705], ["Br", "2b", 0.25, 0.75, 0.666]]}}, "values": {"formation_energy_eV_per_atom": -1.07, "energy_above_hull_meV_per_atom": 0, "cohesive_energy_eV_per_atom": 3.84, "band_gap_eV": 0.9, "gap_is_direct": false, "least_direct_gap_eV": 0.91, "density_g_per_cm3": 4.09, "volume_Å3_per_atom": 22.2, "magnetic_order": "ferromagnetic", "kind_of_order_is_decided_in_this_method": false, "net_moment_μB_per_formula_unit": 3.0, "dimensions_of_bonding": 2, "is_polar": false, "nearest_neighbours_Å": {"Cr–S": 2.39, "Cr–Br": 2.5}, "neighbours": {"Cr": "4 S (2 at 2.39 and 2 at 2.41 Å) and 2 Br at 2.50 Å [CrS₄Br₂ octahedron, angles 83 to 97°]", "S": "4 Cr (2 at 2.39 and 2 at 2.41 Å)", "Br": "2 Cr at 2.50 Å (90° apart)"}, "shortest_distances_of_other_pairs_Å": {"Cr–Cr": 3.53}, "lowest_mixture_of_other_formulas": [{"formula": "Cr2S3", "space_group": "R-3", "share_of_atoms": 0.556, "formation_energy_eV_per_atom": -1.059, "structure_is_from": "the Materials Project"}, {"formula": "CrBr3", "space_group": "R-3", "share_of_atoms": 0.444, "formation_energy_eV_per_atom": -1.077, "structure_is_from": "the Materials Project"}], "energy_above_that_mixture_meV_per_atom": -3}, "measured": ["Measured: band gap 1.54 eV (FeOCl-type layered, scanning tunnelling spectroscopy).", "Measured: band gap 1.5 eV (approximate).", "Measured: density 4.099 g/cm³ (single crystal, 294 K, X-ray density, single-crystal X-ray diffraction).", "Measured: optical gap 1.34 eV (295 K, exciton resonance from polarised reflectance).", "Measured: optical gap 1.37 eV (20 K, exciton resonance from polarised reflectance).", "Measured: saturation moment per atom 0.9167 μB (orthorhombic layered van der Waals, single crystal, in a saturating field, magnetization)."], "notes_on_the_results": {"notes": ["Through its 4 S and 2 Br, Cr shares edges with 6 Cr, and corners with 2 Cr (Cr–S–Cr 161°).", "The strongest bonds, judged by their lengths, form layers, and the shortest contact between those is Br–Br at 3.80 Å.", "The formation energy is relative to antiferromagnetic bcc Cr, orthorhombic S₈ and solid Br₂.", "Another structure of this formula, one built by analogy with a form of MoSBr, in space group F-43m, lies 34 meV per atom above the crystal.", "The magnetic order is undecided, since the lowest states are too close to rank with confidence.", "The gap depends on the order: in r²SCAN+rVV10 and on the same k-points, another state, with opposed spins and no net moment, has a gap that is 0.17 eV wider.", "The band gap is indirect, from the zone-boundary point k = (0, 0, 0.5) to the zone-boundary point k = (0.5, 0, 0). Both edges of the gap belong to the majority spin. The least direct gap within one spin lies at the zone-boundary point k = (0, 0, 0.5). Here k is in the reciprocal axes of the conventional cell."]}, "run_times": {"relaxation_and_ground_state": ["r²SCAN+rVV10 single point, 9 runs: from 6 s (6 atoms, 140 k-points, light settings) to 16 s (6 atoms, 320 k-points, spin-polarised) on 4 vCPUs, summing to 83 s.", "r²SCAN+rVV10 single point, 4 runs (spin-polarised, light settings): from 6 s (12 atoms, 72 k-points) to 8 s (24 atoms, 32 k-points) on 16 vCPUs (AMD EPYC), summing to 26 s.", "r²SCAN+rVV10 relaxation (6 atoms, 60 k-points, spin-polarised, 8 steps): 15 s on 4 vCPUs (AMD EPYC).", "r²SCAN+rVV10 relaxation, 4 runs (spin-polarised): from 7 s (6 atoms, 140 k-points, 3 steps) to 11 s (6 atoms, 288 k-points, 2 steps) on 16 vCPUs (AMD EPYC), summing to 35 s.", "r²SCAN+rVV10 single point with band energies (6 atoms, 288 k-points, bands at 194 k-points, spin-polarised): 9 s on 16 vCPUs (AMD EPYC).", "r²SCAN+rVV10 single point with band energies, 2 runs (6 atoms, 288 k-points, spin-polarised): 13 s (bands at 7 k-points) and 16 s (bands at 24 k-points) on 4 vCPUs (AMD EPYC).", "Together these used 27 vCPU-minutes."]}}